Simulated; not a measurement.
{"formula": "KPb2Cl5", "space_group": "P2_1/c", "property": "the elastic constants, and the bulk, shear and Young's moduli", "method": {"name": "small strains, starting from the crystal as relaxed in LDA", "program": "our DFT code", "run_in": "LDA", "as_run": ["Our DFT code strained the relaxed crystal, in LDA."], "in_general": "The cell is strained slightly along each independent direction, its atoms are relaxed, and the elastic constants are read from the stresses, in the ground state's own method and magnetic order. The moduli are Hill's means for a dense polycrystal at 0 K. They say how a perfect crystal gives at first, and nothing of when it yields or breaks. Our DFT code, VASP or ABINIT gives the forces and stresses, and our own scripts fit the constants to them. Outside our DFT code they also relax the atoms, and they correct VASP's stress for its cutoff."}, "notes": ["Our DFT code strained the relaxed crystal, in LDA."], "values": {"bulk_modulus_in_GPa": 32, "shear_modulus_in_GPa": 14, "Young's_modulus_in_GPa": 36}, "structure": {"cell": {"a": 8.621, "b": 7.688, "c": 12.169, "beta": 89.95}, "sites": [["K", "4e", 0.0079, 0.0485, 0.3296], ["Pb", "4e", 0.2454, 0.5712, 0.4927], ["Pb", "4e", 0.5035, 0.0188, 0.3238], ["Cl", "4e", 0.0434, 0.1774, 0.0883], ["Cl", "4e", 0.2635, 0.6914, 0.7228], ["Cl", "4e", 0.273, 0.1604, 0.812], ["Cl", "4e", 0.2723, 0.5383, 0.9987], ["Cl", "4e", 0.456, 0.1676, 0.0984]], "relaxed_in": "LDA", "starting_structure": "a measured one from the Crystallography Open Database"}, "notes_on_the_results": {"notes": ["Elastic constants in GPa (atoms relaxed under strains of about 1%, x along a and y in the plane of a and b): C₁₁ = 53.7, C₁₂ = 28.1, C₁₃ = 26.9, C₂₂ = 49.4, C₂₃ = 20.2, C₃₃ = 42.3, C₄₄ = 13.5, C₅₅ = 14.6, C₆₆ = 17.9, C₁₅ = 0.2, C₂₅ = −0.2, C₃₅ = 0.1, C₄₆ = 0.0.", "A polycrystal, by Hill's mean: bulk modulus 32.4 GPa, shear modulus 13.6 GPa, Young's modulus 35.8 GPa, Poisson's ratio 0.32."]}, "run_times": {"this_calculation": ["Our DFT code, LDA relaxation in a fixed cell for the elastic constants, 9 runs (32 atoms, 24 k-points): from 13 s (1 step) to 99 s (5 steps) on 16 vCPUs, summing to 9.7 min."]}}